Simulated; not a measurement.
{"formula": "BeZnSi2As4", "space_group": "I-4", "property": "lattice thermal conductivity", "of": {"temperature_K": 300}, "method": {"name": "the phonons' Boltzmann equation with three-phonon, four-phonon and isotope scattering, and wave-like tunnelling between branches, on forces from r²SCAN", "program": "The DFT code, phono3py 4.13 and FourPhonon 1.3, with our own scripts for the force constants", "known_error": "In our test of r²SCAN near 300 K on 44 crystals that are bonded in three dimensions, it lay typically 13% above single crystals' measured values and 50% above polycrystals', and one in ten was off by a factor of 2."}, "notes": ["Be and Zn are ordered here on sites with like surroundings, over which a real sample may mix them at random. The conductivity is the ordered model's. Scattering by disorder is left out, so the disordered alloy's may be several times lower, above all where it mixes unlike masses.", "The conductivity is a mean over directions, for the perfect lattice as it is at 0 K, whether or not that survives to this temperature.", "The force constants were fitted to the forces in 178 randomly displaced supercells, with Born charges found by perturbation theory with r²SCAN.", "The strongest bonds set the cubic forces' share, which says little of a loosely held atom.", "The carriers' medians are weighted by the heat that each mode carries, and that of the free path needn't be the product of the other two. These medians follow whichever modes still carry the heat, so more scattering can raise them.", "Branches are counted from the lowest at each wavevector.", "The phonons' mesh has 1,210 wavevectors, and a listed mode's share of the heat is that of all its equivalent wavevectors together. The modes nearest Γ also stand for the longer waves that the mesh misses, so their shares, and those of the lowest frequencies, depend on the mesh.", "The grains' walls are taken to scatter every phonon. The values by axis within one grain have the bulk crystal's tunnelling.", "Wavevectors q are in the reciprocal axes of the conventional cell.", "The remaining notes are on the crystal's structure and ground state.", "The gap in r²SCAN is typically 20 to 30% too narrow, by our tests."], "values": {"conductivity_W_per_m_K": 39, "conductivity_by_axis_W_per_m_K": {"a": 40, "b": 40, "c": 36}, "isotopically_pure_conductivity_W_per_m_K": 41, "conductivity_in_100_nm_grains_W_per_m_K": 11, "conductivity_by_axis_within_one_100_nm_grain_W_per_m_K": {"a": 11, "b": 11, "c": 9.0}, "frequency_below_which_heat_is_carried_in_100_nm_grains_cm-1": {"50%": 81, "90%": 171}, "percent_of_heat_by_the_lowest_three_branches_in_100_nm_grains": 61, "lattice_thermal_diffusivity_mm2_per_s": 22, "isochoric_heat_capacity_MJ_per_m3_K": 1.77, "heat_carriers": {"median_free_path_nm": 420, "median_speed_km_per_s": 3.0, "median_lifetime_ps": 140, "percent_of_heat_capacity_that_carries_half_the_heat": 0.88}, "frequency_below_which_heat_is_carried_cm-1": {"50%": 57, "90%": 114}, "percent_of_heat_by_frequency_cm-1": {"0 to 40": 29, "40 to 60": 27, "60 to 80": 24, "80 to 100": 7, "100 to 120": 4, "120 to 140": 3, "140 to 160": 2, "over 160": 4}, "percent_of_heat_by_branch": {"1": 36, "2": 28, "3": 23, "4": 1, "5": 2, "6": 1, "7 to 24": 8}, "modes_that_carry_the_most_heat": [{"branch": 3, "at": "q = (1/11, 0, 0)", "equivalent_wavevectors": 4, "frequency_cm-1": 30, "speed_km_per_s": 5.4, "lifetime_ps": 440, "percent_of_heat": 4.9}, {"branch": 1, "at": "q = (1/11, 0, 1/5)", "equivalent_wavevectors": 8, "frequency_cm-1": 24, "speed_km_per_s": 2.8, "lifetime_ps": 820, "percent_of_heat": 4.6}, {"branch": 3, "at": "q = (1/11, 0, 1/5)", "equivalent_wavevectors": 8, "frequency_cm-1": 49, "speed_km_per_s": 5.6, "lifetime_ps": 160, "percent_of_heat": 3.5}, {"branch": 3, "at": "q = (1/11, 1/11, 1/5)", "equivalent_wavevectors": 8, "frequency_cm-1": 61, "speed_km_per_s": 5.8, "lifetime_ps": 120, "percent_of_heat": 2.5}, {"branch": 1, "at": "q = (1/11, 1/11, 0)", "equivalent_wavevectors": 4, "frequency_cm-1": 23, "speed_km_per_s": 2.9, "lifetime_ps": 890, "percent_of_heat": 2.5}, {"branch": 3, "at": "q = (0, 0, 1/5)", "equivalent_wavevectors": 2, "frequency_cm-1": 33, "speed_km_per_s": 5.3, "lifetime_ps": 350, "percent_of_heat": 2.2}, {"branch": 2, "at": "q = (1/11, 1/11, 1/5)", "equivalent_wavevectors": 8, "frequency_cm-1": 31, "speed_km_per_s": 3.0, "lifetime_ps": 370, "percent_of_heat": 2.0}, {"branch": 2, "at": "q = (1/11, 0, 1/5)", "equivalent_wavevectors": 8, "frequency_cm-1": 32, "speed_km_per_s": 3.8, "lifetime_ps": 200, "percent_of_heat": 2.0}], "heat_capacity_weighted_anharmonic_linewidth_percent_of_frequency": 0.4, "cubic_forces_at_classical_thermal_displacements_percent_of_harmonic": 15, "four_phonon_percent_of_heat_carrying_phonons_scattering": 8, "tunnelling_percent_of_conductivity": 0}, "structure": {"cell": {"a": 5.464, "c": 10.814}, "sites": [["Be", "2a", 0, 0, 0], ["Zn", "2c", 0, 0.5, 0.25], ["Si", "2b", 0, 0, 0.5], ["Si", "2d", 0, 0.5, 0.75], ["As", "8g", 0.2374, 0.248, 0.8802]], "relaxed_in": "r²SCAN", "starting_structure": "a calculated one from the Open Quantum Materials Database"}, "ground_state": {"method": "r²SCAN", "program": "dft", "energy_above_hull_meV_per_atom": 10, "magnetic_order": "none"}, "notes_on_the_results": {"notes": ["The conductivity would be 9% higher without four-phonon scattering, and 1% lower in the relaxation-time approximation.", "Our own correction for the longest sound waves, which phono3py's mesh samples poorly, gives 13% of the conductivity.", "By the fitted force constants, the lowest optical mode at Γ is 102 cm⁻¹, moving the atoms mostly perpendicular to c, with 61% of its kinetic energy on As and 30% on Zn; and the lowest mode of the waves that double the cell, at q = (1/2, 1/2, 0), is 73 cm⁻¹, moving the atoms mostly perpendicular to c, with 54% of its kinetic energy on As and 39% on Zn.", "A separate calculation of its harmonic spectrum, by frozen waves, found no imaginary mode at its own wavevectors."]}, "run_times": {"this_property": ["Drawing of randomly displaced supercells: 2 s on 4 vCPUs (AMD EPYC).", "r²SCAN single point, 78 runs: from 8 s (40 atoms, 9 k-points) to 31 s (40 atoms, 24 k-points) on 16 vCPUs (AMD EPYC), summing to 18 min.", "r²SCAN single point, 104 runs: from 13 s (24 atoms, 9 k-points) to 41 s (32 atoms, 12 k-points) on 4 vCPUs (AMD EPYC), summing to 47 min.", "r²SCAN DFPT permittivity and Born charges with their ground state (8 atoms, 128 k-points, 432-point k-mesh for the density and further k-points of its own for the field's response): 45 s on 16 vCPUs (AMD EPYC).", "phono3py and FourPhonon, phonon Boltzmann transport with three-phonon scattering and randomly sampled four-phonon processes, after a fit of force constants to given forces (8 atoms, 1,210 three-phonon q-points): 6.6 min on 16 vCPUs (AMD EPYC).", "Together these used 9.9 vCPU-hours."]}}